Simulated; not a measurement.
{"formula": "Rb6Br5", "space_group": "C2/m", "property": "band gap", "method": {"name": "HSE06, without phonons or spin–orbit coupling", "program": "dft", "known_error": "We have no test on such magnets, and in our tests on 44 magnetic insulators of 3d metals HSE06 missed the measured gap by 0.7 eV on average."}, "notes": ["The least direct gap is taken within one spin.", "Coordinates of k are in the reciprocal axes of the conventional cell.", "The remaining notes are on the crystal's structure and ground state.", "Without a U, r²SCAN+rVV10 can turn an insulating oxide or halide with moments into a metal.", "r²SCAN+rVV10 can give a metal moments that are too large, or that the real one lacks, and can choose the wrong order."], "values": {"band_gap_eV": 0.07, "gap_type": "between opposite spins", "valence_top_at": "zone-boundary point k = (0, 1, 0.5)", "conduction_bottom_at": "Γ", "least_direct_gap_eV": 1.58, "least_direct_gap_at": "zone-boundary point k = (0, 0, 0.5)"}, "structure": {"cell": {"a": 8.408, "b": 14.56, "c": 8.407, "beta": 109.51}, "sites": [["Rb", "4i", 0.2506, 0, 0.7507], ["Rb", "8j", 0.2507, 0.1663, 0.2508], ["Br", "2a", 0, 0, 0], ["Br", "4g", 0, 0.3321, 0], ["Br", "4h", 0, 0.1664, 0.5]], "relaxed_in": "r²SCAN+rVV10", "starting_structure": "a calculated one from the Alexandria database"}, "ground_state": {"method": "r²SCAN+rVV10", "program": "dft", "energy_above_hull_meV_per_atom": 33, "band_gap_eV": 0.0, "magnetic_order": "ferromagnetic"}, "notes_on_the_results": {"notes": ["The valence top is in the majority spin, and the conduction bottom in the other."]}, "run_times": {"this_property": ["HSE06 single point with band energies, 2 runs (11 atoms, 36 k-points, bands at 5 k-points, spin-polarised): 18 to 27 s each on 32 vCPUs (AMD EPYC)."]}}